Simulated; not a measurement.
{"formula": "ScMgAu4Al2", "space_group": "R-3m", "property": "Bader charges", "method": {"name": "r²SCAN, with Bader's analysis of the density", "program": "our DFT code", "known_error": "In our tests on over 100 crystals, our DFT code's and VASP's mean charges of an element differed by 0.01 e in the median, and by about 0.3 e at most, in perchlorates, where our DFT code's match a calculation with all the electrons."}, "notes": ["Sites are numbered by element in the order of the structure's list, and are given only where an element's atoms differ by 0.05 e or more.", "A Bader charge is not an oxidation state: in a salt it's usually smaller, and in an alloy it also counts how the atoms share the space.", "Our own script averages the atoms' charges, and gives any maximum of the density on a bond between two like atoms of a non-metal or metalloid to those atoms.", "Electrons between the atoms, as in an electride, count as an atom's unless the density has a maximum there.", "The values leave out spin–orbit coupling."], "structure": {"cell": {"a": 4.548, "c": 22.97}, "sites": [["Sc", "3a", 0, 0, 0], ["Mg", "3b", 0, 0, 0.5], ["Au", "6c", 0, 0, 0.1258], ["Au", "6c", 0, 0, 0.3809], ["Al", "6c", 0, 0, 0.2507]], "relaxed_in": "r²SCAN", "starting_structure": "a calculated one from the Alexandria database"}, "values": {"mean_charges_e": {"Sc": 1.65, "Mg": 1.65, "Au": -1.58, "Al": 1.51}, "charges_of_unlike_sites_e": {"Au1": -1.5, "Au2": -1.66}, "mean_basin_volumes_Å3": {"Sc": 10.3, "Mg": 5.3, "Au": 25.8, "Al": 9.2}}, "ground_state": {"method": "r²SCAN", "program": "our DFT code", "energy_above_hull_meV_per_atom": 64, "magnetic_order": "none"}, "run_times": {"this_property": ["Our DFT code, r²SCAN single point with Bader charges (8 atoms, 864 k-points): 20 s on 4 vCPUs (AMD EPYC)."]}}